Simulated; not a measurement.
{"formula": "W2Mo8Cr", "space_group": "C2/m", "property": "magnetic ground state among collinear orders", "method": {"name": "r²SCAN", "program": "dft", "known_error": "On metals of V to Ni other than oxides and halides in our tests, it told rightly whether a magnet has a net moment or is an antiferromagnet in 82 of 96, made strong magnets' net moments 14% too large on average, and gave moments to 13 of 22 that have no magnetic order. Its competing phases and elements may have used any of our builds. Put on one zero, their energies agreed within 0.13 meV per atom in nine of ten, but about one magnetic run in fifty ended in another state."}, "notes": ["The moments are spins alone, and a site's is that within a sphere whose radius is about 0.4 of its atom's shortest bond.", "A label such as Mo1 counts that element's sites, in the structure's order.", "The values with spin–orbit coupling rest on a further run, with no atom moved and the spins started along c. All the others leave it out.", "r²SCAN puts the magnetic metals Cr, Fe and Co too low in energy beside many of their compounds, so one that has been made can seem unstable, most of all where that element is among its competing phases.", "Plain r²SCAN's moments in the antiferromagnetic metals that we tested were about right where the measured ones are large, but 1 to 2 μB too high where those are about 2 μB or less. Plain r²SCAN also gives moments, small or large, to many metals that have no magnetic order."], "caution": "Some of these results are doubtful; see the notes after them.", "values": {"magnetic_order": "antiferromagnetic", "kind_of_order_is_decided_in_this_method": true, "net_moment_μB_per_formula_unit": 0.0, "site_moments_μB": {"W": [0.1, -0.1], "Mo1": [0.14, -0.14], "Mo2": [0.12, -0.12], "Mo3": [0.24, -0.24], "Mo4": [0.26, -0.26], "Cr": [1.14, -1.14]}, "with_spin_orbit": {"sizes_of_spin_moments_μB": {"Mo": {"from": 0.11, "to": 0.25}, "Cr": 1.13}}, "without_it_on_the_same_k_points": {"sizes_of_spin_moments_μB": {"Mo": {"from": 0.12, "to": 0.26}, "Cr": 1.16}}, "list_of_orders": [{"order": "the ground state's order (spins opposed in all of the Cr–Cr pairs at 8.12 Å)", "energy_meV_per_magnetic_atom": -5.5}, {"order": "no moments", "energy_meV_per_magnetic_atom": 0}]}, "structure": {"cell": {"a": 15.962, "b": 3.136, "c": 7.011, "beta": 105.33}, "sites": [["W", "4i", 0.2727, 0, 0.3629], ["Mo", "4i", 0.0899, 0, 0.4515], ["Mo", "4i", 0.1804, 0, 0.9097], ["Mo", "4i", 0.3656, 0, 0.8204], ["Mo", "4i", 0.4551, 0, 0.2693], ["Cr", "2a", 0, 0, 0]], "relaxed_in": "r²SCAN", "starting_structure": "a calculated one from the Alexandria database"}, "ground_state": {"method": "r²SCAN", "program": "dft", "energy_above_hull_meV_per_atom": 56}, "notes_on_the_results": {"notes": ["By their coarse meshes of k-points, the list's energies can be several meV off.", "Spins are parallel out to 7.68 Å, and opposed in all of the Cr–Cr pairs at 8.13 Å and in all at 9.26 Å. The spins form alternating (100) layers, 7.7 Å apart.", "This is the lowest state found from 12 collinear starts. The list's distances and energies, per Cr, are from rougher runs with fewer k-points, on the structure relaxed from parallel spins. With the two compared states relaxed and with the full k-points, this state lies 12.7 meV per Cr below the state without moments."]}}